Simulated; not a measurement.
{"material": "amorphous As₇Se₆₅Te₂₈", "family": "infrared chalcogenide glasses", "design": {"base": "Se", "second": "As", "second_percent": 7, "third": "Te", "third_percent": 28, "fourth": null, "fourth_percent": 0}, "nominal_atomic_percent": {"As": 7.0, "Se": 65.0, "Te": 28.0}, "method": "One cell of this glass. A learned potential (a NEP) made a melt of about 100 atoms at 1400 K. The DFT code then cooled it on r²SCAN+rVV10's own forces, from 1200 to 300 K at 14 K/ps under 0.3 GPa, at Γ, with large-core PAW datasets, a cutoff of 300 eV, a smearing of 0.15 eV, steps of 10 fs and a loose convergence of the electrons. It then relaxed the atoms and the volume at 0 K, with its usual datasets. One cell's values scatter about the glass's. The load was chosen to bring six trial glasses near their measured densities when a learned potential cooled them. So fast a quench leaves more disorder than a real glass has, and the composition may really crystallise or unmix. The DFT code calculated the cells in r²SCAN+rVV10 at Γ, without spin. A cell counts as relaxed if no force is over 0.15 eV/Å. A learned potential proposes how the ions follow a strain or a field, and directions in which it slides are pinned. That can leave one cell's modulus a fifth too high. The moduli are Voigt's averages, an upper bound. Neighbours are counted within 0.4 Å of the sum of their covalent radii but not across four-membered rings, and their means are over the atoms. The mean bond length averages each kind of bond's median. The formation energy is from the elements' crystals, in the same build and at the same cutoff but on their own k-meshes, with no correction. The electrons' responses are plain r²SCAN's. ε∞ and the Born charges are by perturbation theory, on a shifted 2×2×2 mesh. The spectrum is the DFT code's, of independent electrons on a 2×2×2 mesh, with the empty bands raised by HSE06's shift. Tauc's line is fitted where α is 100,000 to 400,000 per cm. The index is at 1550 nm, from that spectrum alone. The index leaves out the defects' absorption, below the Tauc gap or under 0.25 eV in r²SCAN. From that cut up to the foot of the range of Tauc's fit, or to 0.2 eV above the cut if that is higher, ε₂ is capped by a curve of Tauc's form, (1 − cut/E)², which is scaled to meet the spectrum there, so that ε₂ falls to zero with no step. That shape is a choice. The cut, and the share of ε₂ that the cap keeps, are the whole glass's. A nearly gapless cell's index can be a fifth from the others'. In plain r²SCAN this cell's gap is 0.88 eV at Γ, but 0.75 eV on the spectrum's mesh, so a gap at Γ overstates its band gap.", "check_against_measurements": "None of these values has been checked against measurements.", "atoms_in_the_cell": {"As": 6, "Se": 64, "Te": 28}, "density_g_per_cm3": 4.735, "youngs_modulus_gpa": null, "mean_coordination": 2.163, "mean_bond_length_angstrom": 2.51, "formation_energy_ev_per_atom": 0.07, "static_dielectric_constant": 14.962, "refractive_index": 3.239, "tauc_gap_ev": 1.012, "bulk_modulus_gpa": null, "shear_modulus_gpa": null, "electronic_dielectric_constant": 10.215, "hse06_gap_between_levels_at_gamma_ev": 1.264, "failures": [], "structure_relaxed_by_dft": {"cubic_cell_side_angstrom": 14.71, "positions_angstrom": {"As": [[9.7, 3.92, 11.936], [14.155, 10.195, 13.201], [11.993, 3.296, 6.048], [11.675, 8.699, 5.878], [3.948, 7.632, 14.309], [3.931, 10.52, 5.938]], "Se": [[5.233, 7.021, 4.493], [3.179, 3.089, 11.023], [0.287, 2.624, 7.723], [12.781, 11.24, 11.505], [4.481, 6.311, 9.152], [12.489, 8.056, 0.716], [2.645, 4.923, 9.582], [14.122, 4.704, 0.388], [1.473, 9.771, 11.85], [10.63, 10.743, 6.322], [13.293, 2.083, 9.266], [11.203, 0.176, 12.283], [2.207, 1.475, 8.487], [12.316, 3.891, 1.659], [2.782, 5.499, 2.299], [6.065, 9.692, 2.26], [13.963, 9.229, 8.345], [12.945, 13.631, 7.567], [1.801, 13.893, 8.194], [4.96, 13.416, 6.088], [10.637, 5.318, 8.361], [12.22, 5.365, 4.791], [0.742, 9.875, 5.278], [11.439, 1.589, 4.411], [1.891, 12.916, 11.821], [7.598, 1.044, 3.434], [11.512, 2.153, 0.277], [2.067, 6.412, 13.301], [3.034, 9.833, 14.674], [7.076, 5.678, 14.525], [3.654, 9.837, 2.282], [1.614, 7.52, 11.259], [9.221, 8.88, 14.647], [6.545, 11.102, 10.437], [5.838, 5.343, 7.463], [13.637, 1.628, 3.591], [6.858, 4.605, 2.717], [3.284, 10.544, 8.284], [8.583, 3.07, 2.712], [5.066, 13.332, 13.6], [6.228, 9.81, 6.183], [5.198, 8.319, 12.367], [13.652, 3.168, 11.347], [8.768, 7.242, 11.099], [6.453, 2.408, 13.022], [10.667, 14.118, 7.898], [8.406, 10.75, 9.009], [10.599, 11.976, 14.339], [9.782, 3.602, 6.951], [9.201, 9.896, 3.118], [2.608, 8.465, 5.713], [13.137, 8.037, 13.152], [7.272, 5.889, 4.697], [9.496, 3.04, 14.175], [4.057, 13.9, 3.967], [9.308, 13.631, 13.31], [6.294, 1.423, 7.428], [6.933, 11.886, 14.039], [12.778, 11.126, 2.519], [0.434, 13.206, 10.002], [1.963, 2.545, 4.784], [4.187, 2.074, 1.571], [10.72, 8.249, 3.58], [1.125, 13.557, 2.426]], "Te": [[7.191, 12.174, 5.677], [9.783, 12.784, 9.842], [11.957, 9.338, 9.991], [4.276, 1.878, 4.063], [14.655, 7.266, 1.891], [3.49, 4.894, 4.751], [9.557, 6.398, 0.033], [14.439, 6.698, 8.315], [1.644, 3.391, 1.267], [10.006, 1.672, 10.646], [6.47, 6.115, 11.995], [13.865, 13.519, 0.827], [14.638, 1.124, 14.102], [5.854, 0.255, 11.834], [14.539, 5.966, 5.699], [0.672, 9.902, 2.697], [9.89, 7.62, 7.529], [12.716, 12.282, 5.24], [2.351, 0.431, 12.974], [4.258, 3.895, 13.214], [12.043, 5.091, 11.7], [6.849, 12.035, 1.902], [4.702, 12.4, 9.263], [8.282, 0.738, 5.864], [0.156, 14.325, 4.694], [9.146, 9.49, 12.075], [10.338, 12.144, 2.275], [6.94, 3.433, 8.811]]}}, "notes_on_the_results": {"why_null": "Values of youngs_modulus_gpa, bulk_modulus_gpa and shear_modulus_gpa that aren't known to be sound are left out."}, "run_times": ["melt and quench on a learned NEP in LAMMPS, and an anneal on PET-MAD-S 1.6, of which only 4 hot melts are used here, 6 runs (98 to 102 atoms): 1,191 to 1,711 s each on 4 vCPUs (AMD EPYC).", "r²SCAN+rVV10 dynamics in the DFT code, for one of a quench's four stages, 16 runs (98 to 102 atoms): 155 to 273 s each on one H100.", "r²SCAN+rVV10 relaxation, 4 runs (98 to 102 atoms): 274 to 1,514 s each on 8 vCPUs (AMD EPYC, Intel Xeon).", "r²SCAN optical spectrum and HSE06 levels in the DFT code, 4 runs (98 to 102 atoms): 381 to 552 s each on 16 vCPUs (Intel Xeon).", "r²SCAN+rVV10 elastic constants in the DFT code, with the ions' moves proposed by the learned potential PET-MAD-S 1.6, 4 runs (98 to 102 atoms): 272 to 513 s each on 16 vCPUs (AMD EPYC, Intel Xeon).", "r²SCAN response to a field in the DFT code, 3 runs (98 to 102 atoms): 21 to 23 s each on one H100.", "r²SCAN+rVV10 force constants in the DFT code, along moves proposed by the learned potential PET-MAD-S 1.6, 3 runs (98 to 102 atoms): 202 to 242 s each on 16 vCPUs (AMD EPYC, Intel Xeon)."]}